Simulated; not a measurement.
{"formula": "Y2GeTe4", "space_group": "C2/m", "property": "dielectric response", "method": {"name": "r²SCAN perturbation theory for the field, and r²SCAN+rVV10 finite displacements for the vibrations, at 0 K", "program": "dft", "known_error": "In our tests against measurements, in r²SCAN, electronic permittivities of main-group and closed-shell compounds were typically 4% too high (65 crystals), and static ones over 40 were from 6 to 130% too high, the largest worst (8, mostly measured at room temperature)."}, "notes": ["In our tests on crystals that have gaps under 1.5 eV and no Pb or Bi, the electronic permittivity was up to 40% off.", "The indices and the reflectance, at normal incidence, hold well below the gap and above the vibrations, and the polarisability is by Clausius and Mossotti's relation. A single permittivity is a mean over directions, and the single index and the reflectance follow from the mean electronic permittivity. The principal indices are listed lowest first, and the birefringence is their spread.", "Tensors have x along a and y in the plane of a and b, and a Born tensor is that of the atom at its site's listed position, with a row for each direction of the field. An element's sites are numbered in the structure's order.", "The listed frequencies are harmonic, at Γ and transverse, with each degenerate set given once. Stability away from Γ wasn't calculated.", "The values leave out spin–orbit coupling.", "The remaining notes are on the crystal's structure and ground state.", "Without spin–orbit coupling, a narrow gap in r²SCAN+rVV10 of a compound of Sb, Te, Hg or Tl can be too wide as well as too narrow.", "With spin–orbit coupling a gap in r²SCAN+rVV10 is usually too narrow, so it needn't be nearer the real one than the gap without."], "caution": "Some of these results are doubtful; see the notes after them.", "values": {"static_permittivity": 46.0, "electronic_permittivity": 12.2, "ionic_permittivity": 33.8, "refractive_index": 3.49, "principal_refractive_indices": [3.272, 3.562, 3.627], "birefringence": 0.355, "reflectance_below_the_gap": 0.308, "electronic_polarisability_Å3_per_formula_unit": 42.9, "static_permittivity_tensor": [[38.9, 0, 15.4], [0, 66.9, 0], [15.4, 0, 32.3]], "electronic_permittivity_tensor": [[12.0, 0, 1.2], [0, 12.7, 0], [1.2, 0, 11.9]], "born_charges_e": [{"site": "Y", "mean": 4.09, "tensor": [[3.73, 0, -0.1], [0, 4.24, 0], [0.16, 0, 4.31]]}, {"site": "Ge", "mean": 4.69, "tensor": [[4.56, 0, 1.35], [0, 5.23, 0], [1.26, 0, 4.28]]}, {"site": "Te1", "mean": -2.79, "tensor": [[-1.67, 0, -0.66], [0, -2.48, 0], [-0.69, 0, -4.21]]}, {"site": "Te2", "mean": -3.65, "tensor": [[-4.34, 0, 0.08], [0, -4.37, 0], [-0.1, 0, -2.24]]}], "infrared_active_frequencies_cm-1": [42, 73, 81, 86, 107, 119, 135, 141, 186], "permittivity_that_each_adds": [13.4, 10.7, 0.27, 2.21, 1.22, 0.44, 2.48, 2.92, 0.24], "other_optical_frequencies_cm-1": [58, 62, 82, 103, 107, 120, 137, 152, 184], "highest_polar_longitudinal_frequency_cm-1": 199}, "structure": {"cell": {"a": 15.7, "b": 4.319, "c": 7.574, "beta": 117.35}, "sites": [["Y", "4i", 0.2629, 0, 0.2776], ["Ge", "2a", 0, 0, 0], ["Te", "4i", 0.1155, 0, 0.4425], ["Te", "4i", 0.371, 0, 0.0257]], "relaxed_in": "r²SCAN+rVV10", "starting_structure": "a calculated one from the Alexandria database"}, "ground_state": {"method": "r²SCAN+rVV10", "program": "dft", "energy_above_hull_meV_per_atom": 72, "magnetic_order": "none"}, "notes_on_the_results": {"notes": ["The least direct gap is only 1.18 eV in r²SCAN+rVV10, whose gaps are usually too narrow, so the electronic permittivity and the figures that grow with it may be too large. In our tests r²SCAN's ε∞ was 7% above measurement in GaAs, but 29% in Cu₂O, whose band edge has d states.", "Of the 33.8 that the ions add to the mean permittivity, 13.4 comes from the vibration at 42 cm⁻¹ (kinetic energy 89% Ge), 10.7 from that at 73 cm⁻¹ (48% Ge and 42% Te) and 2.92 from that at 141 cm⁻¹ (55% Y, 34% Te and 11% Ge). The polar vibrations' mean frequency, weighted by what each adds and taken over inverse squares, is 57 cm⁻¹.", "The lowest optical vibration's kinetic energy is 89% Ge, and the highest one's 66% Y, 21% Ge and 13% Te.", "The structure's symmetry forbids piezoelectricity."]}, "run_times": {"this_property": ["r²SCAN+rVV10 finite-difference Γ-point phonons with their ground state, 2 runs (7 atoms): 87 s (96 k-points) and 2.4 min (384 k-points) on 16 vCPUs (Intel Xeon).", "r²SCAN DFPT permittivity and Born charges with their ground state (7 atoms, 96 k-points, further k-points of its own for the field's response): 31 s on 16 vCPUs (AMD EPYC).", "Together these used 70 vCPU-minutes."]}}